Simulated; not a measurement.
{"formula": "TiV6Mo2", "space_group": "C2/m", "property": "magnetic moments under pressure", "method": {"name": "r²SCAN, from cells of slightly less and more volume with the shape and atoms relaxed, at 0 K", "program": "dft", "known_error": "In our tests of r²SCAN on three strongly magnetic metals, the net moment's fall with pressure was within 12% of the measured one in two of them, but three times too small in YFe₂, and in 29 crystals whose d ln m/d ln V was 1 or more, another meta-GGA found no magnetic order in half, and typically differed by a factor of two in the rest."}, "caution": "The crystal's structure or ground state is in some doubt; see the notes after the results.", "values": {"log_moment_slope_with_log_volume": null, "hydrostatic_bulk_modulus_GPa": 157}, "structure": {"cell": {"a": 9.647, "b": 3.048, "c": 9.185, "beta": 108.82}, "sites": [["Ti", "2a", 0, 0, 0], ["V", "4i", 0.0072, 0, 0.3376], ["V", "4i", 0.3264, 0, 0.1189], ["V", "4i", 0.3363, 0, 0.4416], ["Mo", "4i", 0.329, 0, 0.7693]], "relaxed_in": "r²SCAN", "starting_structure": "a calculated one from the Alexandria database"}, "ground_state": {"method": "r²SCAN", "program": "dft", "energy_above_hull_meV_per_atom": 26, "magnetic_order": "antiferromagnetic", "kind_of_order_is_decided_in_this_method": false}, "notes_on_the_results": {"notes": ["With 2% less and more volume (steps of 0.02 in ln V), and the shape and atoms relaxed, in the same magnetic order, the pressure changes by +3.10 and −3.19 GPa, which is a bulk modulus of 157 GPa. Each 1% of volume changes a by 0.35%, b by 0.33% and c by 0.33%, and the angles too.", "The moments are lost when squeezed, so no slope is given. From the squeezed cell to the stretched one, the integral of the spin density's size is 0.000, 0.307 and 0.416 μB per atom.", "The remaining notes are on the crystal's structure and ground state.", "The magnetic order is undecided, since the lowest states are too close to rank with confidence. DFT often gives a metal weak moments that the real one lacks, so this one's may not be real.", "In its magnetic order, a distortion strains the crystal by up to 0.3%, which is averaged out in the structure that is given."]}, "run_times": {"this_property": ["r²SCAN relaxation in a fixed cell, 13 runs (18 atoms, 400 k-points, spin-polarised): from 2.5 min (3 steps) to 9.6 min (5 steps) on 16 vCPUs, summing to 61 min."]}}